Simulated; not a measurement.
{"what": "Decomposition of Hf(N(CH3)2)4 in the gas", "formula": "HfC8H24N4", "about": "The first step by which one uncharged molecule falls into two, in the gas, which competes with atomic layer deposition. Routes of several steps, chains of radicals, reactions between molecules and those on surfaces weren't searched, and any of them can be far faster. The molecule is a precursor, a co-reactant or a possible by-product of a cycle that deposits a conductor, and may never have been made. Formulas show which atoms are joined, and no multiple bonds.", "method": {"program": "The DFT code, in Gaussian basis sets, with all electrons and scalar relativity (X2C), but for the values that are marked as in plane waves.", "search": "The learned potential OrbMol-v2 searched each species' shapes, conformers and spins. It also ranked the breaking of every bond outside a ring, and the usual eliminations, in which an atom or group moves through a ring of up to six to another that then leaves. It sought the saddles of up to six with low products. DFT followed the loss of each ligand from a metal, and what the potential found likeliest of the rest. Retro-ene steps, those that break two bonds of a ring, and most within one alkyl group weren't searched.", "structures": "The lowest few forms of each low spin, and the saddles, were relaxed in PBE0-D3(BJ), which also gave the harmonic vibrations. That used x2c-TZVPPall on C and H, and the energies' basis on other atoms.", "energies": "Single points on those structures, each with a search for lower electronic states, in x2c-TZVPPall (quadruple zeta from K on) with added diffuse functions, and with no counterpoise correction. Open shells are unrestricted, and so is a singlet where that lowers it. Each species has the spin that is lowest in ωB97M-V, which is the main method, and a saddle has the molecule's. ωB97M(2) is a double hybrid, which can fail badly for a partly filled d shell.", "plane_waves": "Four functionals that are used on metals' surfaces are shown for comparison, and enter no rate. They are PAW single points on the same structures and spins, with 10 Å or more between periodic images, and cutoffs centred on 510 or 570 eV. RPBE has no dispersion, and optB88-vdW is close kin to rev-vdW-DF2, so their agreement shows little.", "thermal_terms": "An ideal gas of rigid rotors with unscaled harmonic vibrations, in one conformer. The entropy of modes under about 100 cm⁻¹ is damped by Grimme's formula. All the methods share these terms, and the spin–orbit shift.", "charges_and_bond_orders": "Intrinsic charges come from the DFT code's own form of intrinsic atomic orbitals, and bond orders are Wiberg–Mayer indices in similar orbitals.", "rates": "A channel with a saddle has transition-state theory's rate, with no tunnelling. One without is a rough ceiling, as no path was calculated: the equilibrium constant, times the rate at which its products would rejoin at every collision of hard spheres 5 Å across. That ceiling and kT/h cap every channel. A barrier to rejoining, a change of spin or the need to line up can make the real rate lower by powers of ten. Each is then slowed to 100 Pa of N2 by Lindemann and Hinshelwood's formula, with strong collisions and harmonic states. They're forward rates alone, and an error of 10 kJ/mol changes one 8-fold at 300 °C. The shared entropies' error can be tenfold too, and isn't in the spread."}, "check_against_measurements": "A check on 9 measured activation energies (of β-hydride elimination from alkyls of B, Al and Ga, and of the decay of SiH4, Si2H6 and GeH4) missed its marks, as only 5 gave a saddle in PBE0. With ωB97M-V added for such saddles, 9 of the same cases give one, and ωB97M-V is off by a mean of 10 kJ/mol (6.3%), and most on Si2H6, whose saddle lies under its products. Its changes between like molecules are 83% off, and too few are clear for a verdict. On 36 measured main-group bond enthalpies (nearly all to H, halogens or alkyls, and none of them to Ga or In), ωB97M-V is off by a mean of 10 kJ/mol (3.1%), and passes the marks that were set beforehand. On 30 measured transition metals' bond enthalpies (nearly all to F, Cl or methyl, and none of them to Zr or Hf), ωB97M-V is off by a mean of 18 kJ/mol (4.8%), and passes the marks that were set beforehand. Those had too few cases like this molecule's fastest channel to check it. Against 5 measured rates of silanes' and aluminium alkyls' eliminations at high pressure, the rates were off by a mean factor of 18.1 in ωB97M-V, 19.8 in PBE0-D3(BJ) and 86.0 in r²SCAN-D4. As free-energy barriers, in ωB97M-V, 8 differences between them of over 0.2 eV (0.68 on average) were 29% off, and 100% had the right sign. So ωB97M-V missed our pass mark (tenfold, with differences under 50% off and 85% right in sign). No transition metal's rate was checked, nor the slowing at low pressure.", "searched": {"starts_of_the_molecule": 36, "channels_ranked_by_the_learned_potential": 6, "saddles_sought": 2, "saddles_that_it_found": 2}, "channels": [{"reaction": "Hf(N(CH3)2)4 → HfH(N(CH3)2)3 + CH3NCH2", "how": "H moves from C to Hf through a ring of 4 atoms, and the bond between that Hf and N breaks", "products_less_the_molecule": {"enthalpy_at_298_K_kJ_per_mol": {"ωB97M-V": 186.1, "PBE0-D3(BJ)": 198.2, "r²SCAN-D4": 192.2, "ωB97M(2)": 190.0}, "agreement": "They agree on its sign, and span 12 kJ/mol, or 7% of ωB97M-V's.", "the_same_in_plane_waves": {"rev-vdW-DF2": 180.2, "r²SCAN+rVV10": 194.2, "optB88-vdW": 182.1, "RPBE": 144.7}, "spin–orbit_shift_within_those_kJ_per_mol (self-consistent two-component PBE0's)": -0.1, "PBE0-D3(BJ)_entropy_at_298_K_and_1_bar_J_per_mol_K": 159}, "saddle": {"notes": "It's the lowest of 40 tries with the learned potential, refined in PBE0-D3(BJ). It was followed downhill to both sides in PBE0-D3(BJ). In ωB97M-V's enthalpy it lies below the separate products.", "over_the_molecule": {"enthalpy_at_298_K_kJ_per_mol": {"ωB97M-V": 167.1, "PBE0-D3(BJ)": 180.2, "r²SCAN-D4": 171.0, "ωB97M(2)": 170.2}, "agreement": "They agree on its sign, and span 13 kJ/mol, or 8% of ωB97M-V's.", "the_same_in_plane_waves": {"rev-vdW-DF2": 164.0, "r²SCAN+rVV10": 169.7, "optB88-vdW": 161.2, "RPBE": 180.7}, "spin–orbit_shift_within_those_kJ_per_mol (self-consistent two-component PBE0's)": 0.2, "PBE0-D3(BJ)_entropy_at_298_K_and_1_bar_J_per_mol_K": -21}, "in_PBE0-D3(BJ)": {"imaginary_wavenumber_cm⁻¹": 129, "breaking": [{"bond": "C–H", "length_Å": 2.206, "PBE0_order": 0.12}, {"bond": "Hf–N", "length_Å": 2.414, "PBE0_order": 0.32}], "forming": [{"bond": "Hf–H", "length_Å": 1.934, "PBE0_order": 0.6}], "atoms_Å": "Hf 0.000 0.000 0.000; C 1.395 1.463 2.510; H 0.726 0.840 3.102; H 2.429 1.250 2.820; H 1.200 2.517 2.764; N 1.197 1.210 1.111; C 2.065 2.025 0.291; H 3.128 1.833 0.499; H 1.886 3.100 0.446; H 1.906 1.826 -0.777; C -1.521 1.165 -2.440; H -2.606 1.331 -2.535; H -1.033 1.843 -3.155; H -1.319 0.142 -2.770; N -1.058 1.381 -1.094; C -1.315 2.733 -0.663; H -0.930 2.897 0.345; H -0.842 3.470 -1.329; H -2.392 2.959 -0.652; C 2.719 -1.373 -0.544; H 2.948 -2.437 -0.385; H 2.904 -0.848 0.394; H 3.436 -1.001 -1.291; N 1.354 -1.185 -0.976; C 1.109 -1.865 -2.224; H 0.078 -1.726 -2.553; H 1.276 -2.949 -2.133; H 1.774 -1.505 -3.022; C -3.134 -1.142 -0.623; H -3.487 -1.329 -1.638; H -3.789 -1.659 0.085; H -3.193 -0.065 -0.450; N -1.758 -1.574 -0.511; C -1.442 -2.277 0.508; H -0.429 -2.663 0.592; H -2.169 -2.605 1.254; H -0.612 -0.633 1.722"}}, "forward_rate_at_300_°C": {"log10_per_s_in_100_Pa_of_N2": {"ωB97M-V": -3.0, "PBE0-D3(BJ)": -4.2, "r²SCAN-D4": -3.3, "ωB97M(2)": -3.3}, "in_ωB97M-V": {"at_high_pressure": {"log10_per_s": -3.0, "Arrhenius_energy_kJ_per_mol": 177, "log10_of_the_prefactor_per_s": 13.1}, "log10_of_the_share_of_10_Pa_of_this_reactant_that_this_step_alone_would_split_at_equilibrium": -2.1}}}, {"reaction": "Hf(N(CH3)2)4 → Hf(CH3NCH2)(N(CH3)2)2 + HN(CH3)2", "how": "H moves from C to N through a ring of 5 atoms, and the bond between that N and Hf breaks", "products_less_the_molecule": {"enthalpy_at_298_K_kJ_per_mol": {"ωB97M-V": 249.3, "PBE0-D3(BJ)": 247.4, "r²SCAN-D4": 251.8, "ωB97M(2)": 252.9}, "agreement": "They agree on its sign, and span 5 kJ/mol, or 2% of ωB97M-V's.", "the_same_in_plane_waves": {"rev-vdW-DF2": 244.8, "r²SCAN+rVV10": 255.2, "optB88-vdW": 254.2, "RPBE": 198.4}, "spin–orbit_shift_within_those_kJ_per_mol (self-consistent two-component PBE0's)": -0.1, "PBE0-D3(BJ)_entropy_at_298_K_and_1_bar_J_per_mol_K": 164}, "saddle": {"notes": "It's the lowest of 32 tries with the learned potential, refined in PBE0-D3(BJ). Only the potential's own saddle, which lies close by, was followed downhill to both sides. In ωB97M-V's enthalpy it lies below the separate products.", "over_the_molecule": {"enthalpy_at_298_K_kJ_per_mol": {"ωB97M-V": 159.3, "PBE0-D3(BJ)": 145.0, "r²SCAN-D4": 145.3, "ωB97M(2)": 157.1}, "agreement": "They agree on its sign, and span 14 kJ/mol, or 9% of ωB97M-V's.", "the_same_in_plane_waves": {"rev-vdW-DF2": 139.9, "r²SCAN+rVV10": 144.4, "optB88-vdW": 147.7, "RPBE": 146.4}, "spin–orbit_shift_within_those_kJ_per_mol (self-consistent two-component PBE0's)": 0.3, "PBE0-D3(BJ)_entropy_at_298_K_and_1_bar_J_per_mol_K": -16}, "in_PBE0-D3(BJ)": {"imaginary_wavenumber_cm⁻¹": 1368, "breaking": [{"bond": "C–H", "length_Å": 1.515, "PBE0_order": 0.37}, {"bond": "Hf–N", "length_Å": 2.229, "PBE0_order": 0.5}], "forming": [{"bond": "N–H", "length_Å": 1.293, "PBE0_order": 0.42}], "atoms_Å": "Hf 0.000 0.000 0.000; C 0.780 1.195 2.838; H -0.093 0.621 3.152; H 1.643 0.848 3.424; H 0.610 2.248 3.108; N 0.998 1.036 1.425; C 2.148 1.768 0.954; H 3.074 1.448 1.455; H 2.046 2.852 1.109; H 2.304 1.612 -0.122; C -1.726 0.688 -2.387; H -2.630 1.313 -2.342; H -1.400 0.661 -3.438; H -2.023 -0.327 -2.107; N -0.688 1.181 -1.515; C -0.314 2.533 -1.839; H 0.455 2.903 -1.157; H 0.082 2.615 -2.862; H -1.170 3.221 -1.769; C 2.800 -1.564 -0.306; H 3.213 -2.556 -0.536; H 2.734 -1.472 0.781; H 3.525 -0.817 -0.656; N 1.497 -1.386 -0.897; C 1.453 -1.663 -2.313; H 0.416 -1.675 -2.662; H 1.892 -2.643 -2.544; H 1.986 -0.908 -2.903; C -2.834 -1.081 1.375; H -3.269 -0.094 1.549; H -3.502 -1.631 0.696; H -2.833 -1.623 2.331; N -1.518 -0.956 0.837; C -0.780 -2.154 0.474; H 0.530 -1.968 -0.264; H -1.320 -2.790 -0.245; H -0.482 -2.771 1.334"}}, "ceiling_on_the_forward_rate_at_300_°C": {"log10_per_s_in_100_Pa_of_N2": {"ωB97M-V": -4.1, "PBE0-D3(BJ)": -3.9, "r²SCAN-D4": -4.3, "ωB97M(2)": -4.4}, "in_ωB97M-V": {"at_high_pressure": {"log10_per_s": -4.1, "Arrhenius_energy_kJ_per_mol": 251, "log10_of_the_prefactor_per_s": 18.8}, "log10_of_the_share_of_10_Pa_of_this_reactant_that_this_step_alone_would_split_at_equilibrium": -4.9}}}, {"reaction": "Hf(N(CH3)2)4 → Hf(N(CH3)2)3(CH3N) + CH3", "how": "a covalent bond breaks", "products_less_the_molecule": {"enthalpy_at_298_K_kJ_per_mol": {"ωB97M-V": 348.3, "PBE0-D3(BJ)": 335.1, "r²SCAN-D4": 301.0, "ωB97M(2)": 354.6}, "agreement": "They agree on its sign, and span 54 kJ/mol, or 15% of ωB97M-V's.", "the_same_in_plane_waves": {"rev-vdW-DF2": 323.5, "r²SCAN+rVV10": 305.4, "optB88-vdW": 317.3, "RPBE": 280.4}, "PBE0-D3(BJ)_entropy_at_298_K_and_1_bar_J_per_mol_K": 178}, "ceiling_on_the_forward_rate_at_300_°C": {"log10_per_s_in_100_Pa_of_N2": {"ωB97M-V": -12.3, "PBE0-D3(BJ)": -11.1, "r²SCAN-D4": -8.0, "ωB97M(2)": -12.9}, "in_ωB97M-V": {"at_high_pressure": {"log10_per_s": -12.3, "Arrhenius_energy_kJ_per_mol": 349, "log10_of_the_prefactor_per_s": 19.5}, "log10_of_the_share_of_10_Pa_of_this_reactant_that_this_step_alone_would_split_at_equilibrium": -9.1}}}, {"reaction": "Hf(N(CH3)2)4 → Hf(N(CH3)2)3 + N(CH3)2", "how": "a ligand leaves the metal", "products_less_the_molecule": {"enthalpy_at_298_K_kJ_per_mol": {"ωB97M-V": 394.3, "PBE0-D3(BJ)": 374.2, "r²SCAN-D4": 362.4, "ωB97M(2)": 397.7}, "agreement": "They agree on its sign, and span 35 kJ/mol, or 9% of ωB97M-V's.", "the_same_in_plane_waves": {"rev-vdW-DF2": 372.1, "r²SCAN+rVV10": 364.1, "optB88-vdW": 375.5, "RPBE": 323.1}, "spin–orbit_shift_within_those_kJ_per_mol (self-consistent two-component PBE0's)": 0.2, "PBE0-D3(BJ)_entropy_at_298_K_and_1_bar_J_per_mol_K": 185}, "ceiling_on_the_forward_rate_at_300_°C": {"log10_per_s_in_100_Pa_of_N2": {"ωB97M-V": -16.3, "PBE0-D3(BJ)": -14.4, "r²SCAN-D4": -13.4, "ωB97M(2)": -16.6}, "in_ωB97M-V": {"at_high_pressure": {"log10_per_s": -16.3, "Arrhenius_energy_kJ_per_mol": 394, "log10_of_the_prefactor_per_s": 19.7}, "log10_of_the_share_of_10_Pa_of_this_reactant_that_this_step_alone_would_split_at_equilibrium": -11.0}}}], "these_channels_together": {"conditions": "10 Pa of the vapour in 100 Pa of N2. In ωB97M-V at 300 °C the fastest is Hf(N(CH3)2)4 → HfH(N(CH3)2)3 + CH3NCH2, which has the rate of its saddle. It's for single molecules, with no oligomer counted.", "fastest_of_them_at_300_°C": {"ωB97M-V": "Hf(N(CH3)2)4 → HfH(N(CH3)2)3 + CH3NCH2", "PBE0-D3(BJ)": "Hf(N(CH3)2)4 → Hf(CH3NCH2)(N(CH3)2)2 + HN(CH3)2", "r²SCAN-D4": "Hf(N(CH3)2)4 → HfH(N(CH3)2)3 + CH3NCH2", "ωB97M(2)": "Hf(N(CH3)2)4 → HfH(N(CH3)2)3 + CH3NCH2"}, "log10_of_the_forward_rate_per_s": {"100 °C": {"ωB97M-V": -11.5, "PBE0-D3(BJ)": -13.3, "r²SCAN-D4": -12.0, "ωB97M(2)": -11.9}, "200 °C": {"ωB97M-V": -6.4, "PBE0-D3(BJ)": -7.7, "r²SCAN-D4": -6.8, "ωB97M(2)": -6.7}, "300 °C": {"ωB97M-V": -2.9, "PBE0-D3(BJ)": -3.7, "r²SCAN-D4": -3.3, "ωB97M(2)": -3.2}, "400 °C": {"ωB97M-V": -0.3, "PBE0-D3(BJ)": -0.5, "r²SCAN-D4": -0.6, "ωB97M(2)": -0.6}}, "spread_across_methods_in_powers_of_ten": {"100 °C": 1.8, "200 °C": 1.4, "300 °C": 0.8, "400 °C": 0.3}, "°C_at_which_the_forward_rate_reaches_0.01_per_s": {"ωB97M-V": 335, "PBE0-D3(BJ)": 350, "r²SCAN-D4": 345, "ωB97M(2)": 345}, "°C_at_which_Hf(N(CH3)2)4 → HfH(N(CH3)2)3 + CH3NCH2_alone_would_split_1%_of_10_Pa_of_its_reactant_at_equilibrium": {"ωB97M-V": 310, "PBE0-D3(BJ)": 345, "r²SCAN-D4": 330, "ωB97M(2)": 320}}, "species": [{"species": "Hf(N(CH3)2)4", "spin_in_ωB97M-V": "singlet", "in_PBE0-D3(BJ)": {"ligands": [{"ligand": "N(CH3)2", "count": 4, "distances_Å": {"Hf–N": [2.036]}, "summed_bond_order": 0.95, "intrinsic_charge_e": -0.34}], "centre's_charge_e": {"intrinsic": 1.38, "Bader": 2.45}, "dipole_moment_D": 0.01, "highest_filled_level_eV": -5.77, "orbital_gap_eV": 5.47, "zero_point_energy_kJ_per_mol": 851.6, "entropy_at_298_K_J_per_mol_K": 632, "atoms_Å": "Hf 0.000 0.000 0.000; C 0.519 1.014 2.933; H -0.110 0.148 3.150; H 1.468 0.885 3.473; H 0.023 1.899 3.361; N 0.725 1.151 1.515; C 1.540 2.296 1.191; H 2.547 2.221 1.627; H 1.096 3.234 1.556; H 1.661 2.397 0.107; C -1.582 2.324 -1.087; H -1.154 3.282 -1.417; H -2.591 2.252 -1.522; H -1.699 2.380 0.001; N -0.752 1.205 -1.460; C -0.551 1.127 -2.882; H 0.088 0.279 -3.137; H -1.502 1.005 -3.423; H -0.071 2.034 -3.278; C 2.920 -1.034 -0.553; H 3.337 -1.941 -0.089; H 3.148 -0.193 0.105; H 3.462 -0.878 -1.497; N 1.500 -1.145 -0.764; C 1.161 -2.257 -1.618; H 0.076 -2.340 -1.742; H 1.514 -3.215 -1.207; H 1.599 -2.153 -2.622; C -2.898 -1.099 0.522; H -3.140 -0.222 -0.083; H -3.311 -1.980 0.009; H -3.432 -1.005 1.479; N -1.476 -1.209 0.713; C -1.118 -2.366 1.497; H -0.031 -2.446 1.606; H -1.467 -3.301 1.032; H -1.548 -2.326 2.509"}}, {"species": "Hf(N(CH3)2)3", "spin_in_ωB97M-V": "doublet", "spins_relaxed_in_DFT": ["doublet"], "in_PBE0-D3(BJ)": {"ligands": [{"ligand": "N(CH3)2", "count": 3, "distances_Å": {"Hf–N": [2.023]}, "summed_bond_order": 1.01, "intrinsic_charge_e": -0.33}], "centre's_charge_e": {"intrinsic": 0.98, "Bader": 1.86}, "atoms_Å": "Hf 0.000 0.000 0.000; C -1.321 2.651 -0.465; H -0.970 3.621 -0.087; H -2.018 2.850 -1.292; H -1.892 2.186 0.346; N -0.221 1.810 -0.875; C 0.574 2.425 -1.906; H 1.380 1.762 -2.228; H -0.029 2.659 -2.795; H 1.029 3.366 -1.565; C 2.907 -0.341 -0.649; H 3.710 -0.541 0.073; H 2.741 0.742 -0.642; H 3.282 -0.613 -1.646; N 1.698 -1.055 -0.313; C 1.907 -2.478 -0.265; H 0.976 -3.005 -0.044; H 2.643 -2.758 0.502; H 2.276 -2.864 -1.226; C -1.411 -2.097 1.609; H -0.343 -2.306 1.738; H -1.829 -1.965 2.616; H -1.874 -2.994 1.173; N -1.616 -0.927 0.789; C -3.012 -0.603 0.650; H -3.150 0.264 0.000; H -3.477 -0.374 1.620; H -3.577 -1.434 0.205"}}, {"species": "N(CH3)2", "spin_in_ωB97M-V": "doublet", "in_PBE0-D3(BJ)": {"bond_lengths_Å": {"C–H": [1.09, 1.1], "C–N": [1.43]}, "atoms_Å": "C 0.000 0.000 0.000; H 0.303 0.885 -0.580; H 0.842 -0.690 0.051; H -0.813 -0.475 -0.570; N -0.434 0.366 1.310; C -1.540 1.269 1.267; H -2.394 0.826 0.733; H -1.858 1.538 2.274; H -1.280 2.189 0.720"}}, {"species": "Hf(N(CH3)2)3(CH3N)", "spin_in_ωB97M-V": "doublet", "spins_relaxed_in_DFT": ["doublet"], "in_PBE0-D3(BJ)": {"ligands": [{"ligand": "CH3N", "count": 1, "distances_Å": {"Hf–N": [1.985]}, "summed_bond_order": 1.13, "intrinsic_charge_e": -0.33}, {"ligand": "N(CH3)2", "count": 2, "distances_Å": {"Hf–N": [2.051]}, "summed_bond_order": 0.91, "intrinsic_charge_e": -0.32}, {"ligand": "N(CH3)2", "count": 1, "distances_Å": {"Hf–N": [2.03]}, "summed_bond_order": 0.97, "intrinsic_charge_e": -0.33}], "centre's_charge_e": {"intrinsic": 1.32, "Bader": 2.44}, "atoms_Å": "Hf 0.000 0.000 0.000; C -2.592 0.233 2.138; H -2.756 1.311 2.305; H -2.280 -0.167 3.113; H -3.568 -0.196 1.872; N -1.617 0.080 1.149; C 1.092 -2.896 -0.060; H 0.773 -3.707 0.610; H 0.408 -2.883 -0.912; H 2.092 -3.161 -0.434; N 1.094 -1.622 0.614; C 2.006 -1.612 1.728; H 3.039 -1.826 1.414; H 2.013 -0.639 2.227; H 1.734 -2.366 2.481; C 1.443 2.663 -0.829; H 1.027 3.671 -0.680; H 2.537 2.770 -0.863; H 1.111 2.312 -1.808; N 1.023 1.759 0.210; C 1.439 2.210 1.514; H 2.534 2.255 1.611; H 1.050 3.214 1.738; H 1.064 1.544 2.299; C -1.811 -0.372 -2.602; H -2.623 -0.256 -1.884; H -1.927 0.403 -3.374; H -1.937 -1.344 -3.102; N -0.540 -0.276 -1.937; C 0.574 -0.434 -2.840; H 1.530 -0.373 -2.302; H 0.559 -1.409 -3.350; H 0.594 0.344 -3.617"}}, {"species": "CH3", "spin_in_ωB97M-V": "doublet", "in_PBE0-D3(BJ)": {"bond_lengths_Å": {"C–H": [1.08]}, "atoms_Å": "C 0.000 0.000 0.000; H 0.208 0.568 0.894; H -0.318 -1.029 0.076; H 0.110 0.460 -0.970"}}, {"species": "HfH(N(CH3)2)3", "spin_in_ωB97M-V": "singlet", "in_PBE0-D3(BJ)": {"ligands": [{"ligand": "N(CH3)2", "count": 3, "distances_Å": {"Hf–N": [2.016]}, "summed_bond_order": 1.02, "intrinsic_charge_e": -0.29}, {"ligand": "H", "count": 1, "distances_Å": {"Hf–H": [1.871]}, "summed_bond_order": 0.78, "intrinsic_charge_e": -0.39}], "centre's_charge_e": {"intrinsic": 1.27, "Bader": 2.35}, "atoms_Å": "Hf 0.000 0.000 0.000; C -0.442 -2.751 -1.536; H 0.625 -2.658 -1.745; H -0.970 -2.820 -2.497; H -0.596 -3.706 -1.013; N -0.903 -1.638 -0.752; C -2.313 -1.716 -0.443; H -2.932 -1.734 -1.350; H -2.557 -2.610 0.148; H -2.636 -0.843 0.140; C 2.204 -0.036 -1.905; H 2.735 0.846 -2.285; H 1.261 -0.100 -2.465; H 2.798 -0.924 -2.165; N 1.956 0.052 -0.484; C 3.164 0.161 0.288; H 3.743 1.054 0.013; H 2.935 0.224 1.353; H 3.819 -0.709 0.139; C 0.349 1.312 2.579; H -0.387 1.963 3.068; H 0.847 1.921 1.813; H 1.109 1.044 3.327; N -0.268 0.144 1.992; C -0.954 -0.670 2.959; H -1.754 -0.114 3.466; H -1.403 -1.541 2.477; H -0.270 -1.037 3.737; H -0.808 1.496 -0.781"}}, {"species": "CH3NCH2", "spin_in_ωB97M-V": "singlet", "in_PBE0-D3(BJ)": {"bond_lengths_Å": {"C–H": [1.09, 1.1], "C–N": [1.26, 1.44]}, "atoms_Å": "C 0.000 0.000 0.000; H 0.490 0.944 -0.275; H -1.029 0.052 0.350; N 0.572 -1.117 -0.072; C 1.933 -1.149 -0.540; H 2.561 -1.608 0.227; H 1.991 -1.792 -1.421; H 2.336 -0.158 -0.790"}}, {"species": "Hf(CH3NCH2)(N(CH3)2)2", "spin_in_ωB97M-V": "singlet", "spins_relaxed_in_DFT": ["singlet", "triplet"], "in_PBE0-D3(BJ)": {"ligands": [{"ligand": "CH3NCH2", "count": 1, "distances_Å": {"Hf–C": [2.151], "Hf–N": [1.957]}, "summed_bond_order": 1.91, "intrinsic_charge_e": -0.66}, {"ligand": "N(CH3)2", "count": 2, "distances_Å": {"Hf–N": [2.043]}, "summed_bond_order": 0.94, "intrinsic_charge_e": -0.35}], "centre's_charge_e": {"intrinsic": 1.37, "Bader": 2.33}, "atoms_Å": "Hf 0.000 0.000 0.000; C -1.433 -0.320 -1.573; H -1.204 -0.196 -2.638; H -2.327 -0.944 -1.450; N -1.495 0.958 -0.821; C -2.522 1.903 -1.120; H -2.437 2.778 -0.470; H -3.525 1.476 -0.979; H -2.465 2.252 -2.160; C 2.059 1.320 -1.856; H 2.695 0.782 -2.572; H 1.105 1.525 -2.346; H 2.545 2.285 -1.649; N 1.857 0.553 -0.647; C 3.106 0.265 0.013; H 3.782 -0.317 -0.629; H 3.641 1.183 0.298; H 2.950 -0.316 0.927; C 0.547 -1.409 2.750; H 0.513 -2.498 2.902; H 1.573 -1.154 2.466; H 0.355 -0.941 3.726; N -0.398 -0.978 1.751; C -1.755 -1.306 2.131; H -2.461 -0.979 1.364; H -1.885 -2.389 2.264; H -2.041 -0.824 3.076"}}, {"species": "HN(CH3)2", "spin_in_ωB97M-V": "singlet", "in_PBE0-D3(BJ)": {"bond_lengths_Å": {"C–H": [1.09, 1.1], "C–N": [1.45], "N–H": [1.01]}, "atoms_Å": "C 0.000 0.000 0.000; H -0.868 -0.658 0.091; H -0.229 0.743 -0.765; H 0.844 -0.614 -0.354; N 0.241 0.653 1.266; H 0.952 1.363 1.157; C 0.626 -0.271 2.308; H 1.496 -0.897 2.051; H -0.209 -0.944 2.522; H 0.853 0.274 3.225"}}], "relaxed_again_in_plane_waves": {"method": "From the same search, relaxed in rev-vdW-DF2 with the spin held, and with vibrations by finite differences. Its entropy is harmonic, at 1 bar, with softer modes raised to 50 cm⁻¹.", "species": [{"species": "Hf(N(CH3)2)4", "in_rev-vdW-DF2": {"spin": "singlet", "entropy_at_298_K_J_per_mol_K": 662, "wavenumbers_cm⁻¹_(imaginary_as_negative)": "-11 2 34 44 61 62 63 67 69 142 142 160 179 180 194 194 196 243 244 244 247 263 275 275 277 288 296 296 298 513 517 517 519 942 942 943 964 1050 1050 1050 1051 1067 1067 1068 1070 1118 1118 1118 1119 1148 1149 1150 1153 1240 1240 1240 1243 1390 1391 1391 1394 1414 1414 1414 1415 1417 1417 1418 1420 1427 1429 1429 1430 1447 1447 1448 1449 1464 1464 1466 1466 2842 2842 2843 2843 2847 2847 2848 2854 2868 2868 2870 2870 2879 2879 2880 2880 2953 2953 2955 2956 2990 2990 2991 2991"}}]}, "run_times": ["search over shapes, conformers and spins, with the learned potential OrbMol-v2, 5 runs (27 to 37 atoms): 164 to 376 s each on 16 vCPUs (AMD EPYC, Intel Xeon).", "rev-vdW-DF2 relaxations and vibrations in plane waves, in the DFT code (37 atoms): 3,755 s on 16 vCPUs (AMD EPYC).", "single points in four functionals in plane waves, in the DFT code, 8 runs (27 to 37 atoms): 132 to 823 s each on 16 vCPUs (AMD EPYC, Intel Xeon).", "PBE0-D3(BJ) relaxations and vibrations, in the DFT code, 4 runs (27 to 37 atoms): 498 to 6,359 s each on 16 vCPUs (AMD EPYC, Intel Xeon).", "single points in four functionals, with PBE0's charges and bond orders, in the DFT code, 7 runs (27 to 37 atoms): 205 to 1,401 s each on 16 vCPUs (AMD EPYC, Intel Xeon).", "survey of the ways to fall apart, with the learned potential OrbMol-v2 (37 atoms): 101 s on 16 vCPUs (Intel Xeon).", "PBE0 single points without and with spin–orbit coupling, in the DFT code, 4 runs (33 to 37 atoms): 33 to 353 s each on 16 vCPUs (AMD EPYC, Intel Xeon).", "CCSD(T), not tried on CPUs once it had given no value on a GPU, 7 runs: 1 to 4 s each on 4 vCPUs (AMD EPYC, Intel Xeon).", "PBE0-D3(BJ) relaxations and vibrations, with no result as it ran out of memory: 609 s on 16 vCPUs (AMD EPYC).", "PBE0-D3(BJ) relaxations and vibrations, in the DFT code (28 atoms): 569 s on 32 vCPUs (AMD EPYC).", "PBE0 single points without and with spin–orbit coupling, in the DFT code, 3 runs (27 to 29 atoms): 69 to 433 s each on 8 vCPUs (Intel Xeon).", "search over shapes, conformers and spins, with the learned potential OrbMol-v2, 4 runs (4 to 10 atoms): 13 to 23 s each on 4 vCPUs (AMD EPYC, Intel Xeon).", "PBE0-D3(BJ) relaxations and vibrations, in the DFT code, 4 runs (4 to 10 atoms): 8 to 37 s each on 4 vCPUs (AMD EPYC).", "single points in four functionals, with PBE0's charges and bond orders, in the DFT code, 4 runs (4 to 10 atoms): 8 to 22 s each on 4 vCPUs (AMD EPYC).", "PBE0 single points without and with spin–orbit coupling, in the DFT code, 4 runs (4 to 10 atoms): 3 to 10 s each on 4 vCPUs (AMD EPYC).", "CCSD(T) in a triple-zeta basis, and MP2 in a quadruple-zeta one, in the DFT code, 3 runs (8 to 10 atoms): 8 to 25 s each on 8 vCPUs (AMD EPYC).", "single points in four functionals in plane waves, in the DFT code, 4 runs (4 to 10 atoms): 61 to 91 s each on 8 vCPUs (AMD EPYC).", "CCSD(T) in a triple-zeta basis, and MP2 in a quadruple-zeta one, in the DFT code (4 atoms): 4 s on 4 vCPUs (AMD EPYC).", "search for a saddle point, with the learned potential OrbMol-v2, 2 runs (37 atoms): 809 to 1,008 s each on 16 vCPUs (AMD EPYC).", "PBE0-D3(BJ) saddle search and vibrations, in the DFT code, 2 runs (37 atoms): 351 to 1,543 s each on 16 vCPUs (AMD EPYC)."]}